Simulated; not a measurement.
{"material": "amorphous SiO₂/largely crystalline HfO₂ with an oxide layer of 75% Nb and 25% Sr", "family": "dipole layers between amorphous silica and largely crystalline hafnia", "design": {"dopant": "Sr", "codopant": "Nb", "share": 75}, "added_cations_1e14_per_cm2": {"Nb": 5.44, "Sr": 1.81}, "method": "Learned potentials made this structure. NEP89 quenched the two films, and PET-MAD relaxed them, and then, with every mass set to 25 u, melted the middle of the stack at 5000 K, held it at 3200 K for 4.5 ps, cooled it to 1400 K in 9 ps and then to 100 K, and relaxed it. r²SCAN at 500 eV (PAW, Γ point, dipole correction) then relaxed it for up to 12 steps, towards 0.12 eV/Å. Atoms tagged 0 stayed where the potentials put them, and those tagged 2 moved as one body. The undoped stacks' and crystalline oxides' values were calculated beforehand in the DFT code, with the same PAW files. A threshold shift is the vacuum step of a blank, which is the same stack with a layer of HfO₂, less this stack's.", "check_against_measurements": "This method missed its check: for six elements, differences between mean shifts were 0.32 V off, where 0.25 was allowed and predicting no change gives 0.44. That supports a large change's direction, and not its size. The other quantities are unchecked. No measured shift was compared for Nb. Measured with Sr alone, in other stacks: the most negative of five caps of unknown dose (Kirsch et al., Applied Physics Letters, 2008), whose shifts were 0.25 to 0.6 V in size (Sivasubramani et al., VLSI Symposium 2007).", "limits": "There is no silicon channel, gate metal or fixed charge, and the layer was put at the interface by hand. The potentials have no explicit long-range electrostatics. PET-MAD's energies favour large dipoles more than r²SCAN's do, so it probably exaggerates differences between layers. The slab's free faces can set its gap. The melt's height is fixed by an assumed volume for each oxide, which the added thickness mostly repeats.", "note": "This is one small glass. Its step scatters from glass to glass by 0.6 to 1.2 V, depending on the layer, so only the mean of many is a prediction. A state's shares are as the DFT code divides it among the atoms, and another division would give other shares.", "zero_of_the_shifts": "The blank only adds HfO₂ to HfO₂, which should shift nothing, yet its vacuum step lies 0.26 ± 0.05 V from that of the stack with no layer, for an unknown cause. So the zero of these shifts is unsure by about that much, and those from the blank were mostly more negative than the measured ones.", "threshold_shift_of_all_cells_V": {"mean": -0.516, "standard_error": 0.071, "cells": 128, "mean_from_the_stack_with_no_layer": -0.252}, "r2SCAN": {"vacuum_step_hafnia_less_silica_eV": -0.763, "slab_gap_eV": 3.143, "highest_filled_state_shares": {"O": 0.94, "Si": 0.0, "Hf": 0.06, "Nb": 0.0, "Sr": 0.0}, "lowest_empty_state_shares": {"O": 0.32, "Si": 0.0, "Hf": 0.01, "Nb": 0.67, "Sr": 0.0}, "threshold_shift_V": -1.24, "largest_force_left_eV_per_angstrom": 0.117, "dopants": {"Nb": {"effective_coordination_number": 4.62, "oxygen_bond_angstrom": 1.915, "share_of_its_oxygens_on_Si": 0.13, "share_of_its_oxygens_on_Hf": 0.57}, "Sr": {"effective_coordination_number": 5.84, "oxygen_bond_angstrom": 2.592, "share_of_its_oxygens_on_Si": 0.5, "share_of_its_oxygens_on_Hf": 0.33}}, "Si_O_Si_bridges": 46, "oxygens_on_one_Si": 4, "O_O_bonds": 0}, "structure_from_the_learned_potentials": {"cell_angstrom": [10.5, 10.5, 30.0], "elements": "O O Si O Si Si Si O O O O Si O O O O O O O Si O Si O Si O Si Si O O Si O Si O O O O O Si O O Si O Si Si O O Si O O O O Si Si O O O Si O Si O O O O O O O O Si O Si Si O Hf O O Hf O Hf O O Hf O Hf O O O O O Hf Hf O O Hf O O O O Hf O O Hf O O O O O O O Hf Hf O O O O Hf O Hf O Hf Hf O O Hf Hf Hf O O Hf O O Hf O Hf O O O O Hf O Hf O O O O Nb Nb O Nb O O O O O O Nb Sr Sr O O O O O O Nb O O Nb O O", "tags": "0111000110110110100101010110110110111100010001011111101100011000100111012211111112222121122112112121121111221221212222211222112122222111221121211111111111111111111111111", "positions_angstrom": [[1.367, 3.552, 9.056], [1.293, 4.917, 11.394], [6.793, 5.036, 9.549], [4.652, 4.436, 11.768], [2.68, 0.043, 7.261], [1.785, 3.06, 7.559], [7.221, 2.867, 5.944], [4.479, 9.713, 12.962], [8.905, 9.072, 10.973], [1.906, 1.447, 7.493], [6.612, 10.181, 11.639], [4.007, 8.313, 12.286], [5.672, 4.278, 8.648], [6.73, 8.962, 19.169], [4.907, 7.02, 12.696], [3.459, 10.0, 8.607], [1.298, 3.82, 17.516], [0.466, 3.497, 6.634], [2.461, 7.602, 8.586], [1.542, 7.854, 14.044], [6.526, 1.433, 5.543], [0.551, 0.028, 13.246], [8.234, 2.994, 7.297], [7.793, 10.178, 10.527], [9.153, 5.465, 6.567], [5.582, 5.735, 11.99], [9.317, 1.88, 11.901], [6.089, 9.77, 6.777], [8.528, 1.132, 10.691], [5.627, 0.418, 12.728], [8.081, 5.749, 8.885], [0.011, 8.921, 10.835], [0.151, 2.556, 11.258], [5.876, 3.805, 6.157], [3.394, 3.07, 13.469], [0.362, 7.381, 11.16], [6.056, 6.157, 10.492], [1.369, 3.456, 10.662], [10.291, 7.312, 7.88], [7.688, 7.738, 7.355], [4.943, 3.433, 7.468], [9.666, 0.848, 13.127], [8.811, 6.591, 7.688], [9.366, 3.856, 6.414], [3.839, 0.305, 6.113], [3.903, 8.441, 10.709], [5.399, 0.698, 6.51], [2.789, 2.751, 10.982], [9.324, 5.443, 12.02], [6.878, 5.252, 12.885], [0.568, 9.192, 14.177], [0.315, 6.039, 12.053], [8.062, 4.449, 12.083], [5.242, 8.067, 8.567], [7.474, 4.026, 10.625], [0.74, 6.506, 13.576], [3.756, 8.474, 9.138], [8.5, 3.417, 5.025], [6.584, 8.789, 7.945], [5.011, 1.706, 11.901], [2.516, 8.116, 12.794], [1.533, 9.385, 6.964], [3.312, 3.668, 7.258], [7.314, 9.8, 8.994], [6.0, 0.792, 14.22], [0.505, 9.265, 9.357], [5.182, 1.82, 7.7], [2.223, 2.533, 14.39], [8.474, 3.018, 12.701], [4.02, 2.972, 11.998], [1.046, 8.33, 8.143], [1.66, 1.091, 13.828], [8.336, 9.486, 23.441], [4.838, 0.422, 24.968], [6.508, 6.371, 19.031], [1.269, 9.935, 19.075], [1.346, 9.062, 21.206], [4.967, 5.026, 19.538], [6.94, 7.095, 16.254], [4.893, 9.156, 21.251], [10.138, 2.333, 21.041], [10.083, 5.354, 23.159], [1.331, 4.235, 23.445], [3.086, 0.098, 23.156], [3.084, 5.346, 23.15], [9.859, 8.92, 19.262], [10.086, 0.104, 23.148], [6.698, 3.818, 19.301], [1.385, 4.924, 19.67], [6.586, 6.822, 24.541], [1.334, 0.42, 24.969], [4.848, 6.573, 20.978], [4.955, 10.379, 19.5], [1.331, 2.863, 24.919], [8.332, 1.359, 21.104], [9.913, 3.385, 19.245], [4.83, 2.864, 24.923], [8.344, 5.116, 19.596], [3.083, 2.82, 22.963], [10.285, 0.849, 19.586], [6.616, 2.484, 20.83], [8.333, 5.674, 24.975], [2.195, 9.326, 17.252], [2.71, 3.094, 19.473], [9.665, 3.027, 16.276], [1.673, 7.883, 19.098], [10.084, 8.077, 22.962], [6.584, 8.075, 22.958], [6.583, 7.757, 20.871], [10.085, 6.824, 24.547], [4.835, 5.673, 24.964], [8.312, 6.674, 20.927], [10.086, 2.828, 22.961], [1.183, 3.864, 21.326], [3.086, 6.819, 24.538], [3.085, 8.072, 22.954], [10.086, 1.571, 24.543], [6.586, 0.103, 23.151], [6.586, 1.569, 24.546], [2.985, 1.969, 21.105], [8.192, 9.216, 21.314], [8.336, 0.421, 24.969], [1.335, 9.486, 23.44], [3.085, 1.569, 24.547], [10.298, 7.628, 20.791], [4.884, 3.894, 21.204], [8.334, 8.116, 24.914], [3.107, 7.69, 20.73], [4.834, 8.114, 24.912], [8.337, 2.862, 24.916], [4.834, 4.231, 23.444], [6.586, 5.35, 23.153], [8.335, 4.238, 23.446], [4.336, 6.97, 16.868], [6.669, 1.014, 19.252], [1.536, 6.439, 21.166], [1.337, 8.114, 24.913], [4.836, 9.485, 23.44], [4.925, 1.301, 21.025], [8.394, 10.381, 19.644], [1.337, 5.673, 24.97], [1.25, 1.293, 21.582], [6.58, 2.824, 22.965], [6.669, 3.969, 15.818], [10.222, 2.064, 17.811], [7.721, 5.375, 15.991], [8.367, 3.938, 21.3], [2.548, 7.481, 17.365], [1.214, 3.779, 14.649], [4.198, 8.427, 18.864], [1.093, 6.246, 16.748], [5.722, 9.573, 16.795], [8.814, 0.843, 17.598], [2.95, 0.246, 19.833], [3.217, 2.643, 17.631], [3.75, 10.216, 15.455], [6.775, 1.571, 16.405], [10.212, 5.976, 19.492], [4.365, 1.197, 17.818], [0.826, 10.001, 11.742], [8.748, 5.181, 17.512], [2.494, 7.796, 15.316], [2.973, 2.148, 15.753], [5.822, 7.945, 17.567], [9.293, 5.34, 14.933], [1.36, 1.178, 17.683], [0.264, 4.679, 16.025], [3.105, 5.894, 19.107], [4.407, 4.001, 17.706]]}, "structure_after_r2SCAN": {"cell_angstrom": [10.5, 10.5, 30.0], "elements": "O O Si O Si Si Si O O O O Si O O O O O O O Si O Si O Si O Si Si O O Si O Si O O O O O Si O O Si O Si Si O O Si O O O O Si Si O O O Si O Si O O O O O O O O Si O Si Si O Hf O O Hf O Hf O O Hf O Hf O O O O O Hf Hf O O Hf O O O O Hf O O Hf O O O O O O O Hf Hf O O O O Hf O Hf O Hf Hf O O Hf Hf Hf O O Hf O O Hf O Hf O O O O Hf O Hf O O O O Nb Nb O Nb O O O O O O Nb Sr Sr O O O O O O Nb O O Nb O O", "tags": "0111000110110110100101010110110110111100010001011111101100011000100111012211111112222121122112112121121111221221212222211222112122222111221121211111111111111111111111111", "positions_angstrom": [[1.367, 3.552, 9.056], [1.287, 4.761, 11.418], [6.825, 4.971, 9.55], [4.652, 4.252, 11.815], [2.68, 0.043, 7.261], [1.785, 3.06, 7.559], [7.221, 2.867, 5.944], [4.41, 9.506, 12.978], [8.857, 8.877, 10.918], [1.906, 1.447, 7.493], [6.599, 10.012, 11.684], [3.963, 8.116, 12.294], [5.672, 4.278, 8.648], [6.273, 8.058, 19.237], [4.91, 6.85, 12.684], [3.459, 10.0, 8.607], [1.0, 3.112, 17.623], [0.466, 3.497, 6.634], [2.461, 7.602, 8.586], [1.438, 7.539, 14.066], [6.526, 1.433, 5.543], [0.59, -0.228, 13.23], [8.234, 2.994, 7.297], [7.768, 10.045, 10.563], [9.153, 5.465, 6.567], [5.585, 5.551, 12.017], [9.385, 1.705, 11.906], [6.089, 9.77, 6.777], [8.562, 0.956, 10.729], [5.588, 0.187, 12.816], [8.081, 5.749, 8.885], [-0.041, 8.725, 10.767], [0.194, 2.372, 11.208], [5.876, 3.805, 6.157], [3.435, 2.86, 13.578], [0.326, 7.166, 10.959], [6.078, 6.027, 10.543], [1.398, 3.32, 10.664], [10.291, 7.312, 7.88], [7.688, 7.738, 7.355], [4.943, 3.433, 7.468], [9.75, 0.669, 13.124], [8.811, 6.591, 7.688], [9.366, 3.856, 6.414], [3.839, 0.305, 6.113], [3.827, 8.323, 10.718], [5.399, 0.698, 6.51], [2.807, 2.615, 11.026], [9.261, 5.278, 11.872], [6.882, 5.024, 12.887], [0.657, 9.007, 14.264], [0.237, 5.881, 11.934], [8.048, 4.25, 12.031], [5.242, 8.067, 8.567], [7.469, 3.872, 10.556], [0.494, 6.372, 13.467], [3.756, 8.474, 9.138], [8.5, 3.417, 5.025], [6.584, 8.789, 7.945], [5.007, 1.508, 11.995], [2.523, 7.804, 12.904], [1.533, 9.385, 6.964], [3.312, 3.668, 7.258], [7.314, 9.8, 8.994], [5.974, 0.471, 14.315], [0.505, 9.265, 9.357], [5.182, 1.82, 7.7], [2.265, 2.153, 14.376], [8.517, 2.848, 12.66], [4.031, 2.786, 12.08], [1.046, 8.33, 8.143], [1.792, 0.787, 13.626], [7.882, 8.51, 23.518], [4.384, -0.554, 25.045], [6.053, 5.469, 19.161], [0.806, 9.082, 19.213], [0.886, 8.145, 21.284], [4.529, 4.127, 19.668], [6.64, 6.369, 16.353], [4.443, 8.23, 21.313], [9.672, 1.43, 21.08], [9.629, 4.378, 23.236], [0.878, 3.259, 23.522], [2.632, -0.878, 23.233], [2.63, 4.37, 23.227], [9.402, 8.026, 19.344], [9.632, -0.873, 23.225], [6.259, 2.886, 19.381], [0.951, 4.056, 19.762], [6.132, 5.846, 24.618], [0.88, -0.556, 25.046], [4.407, 5.651, 21.112], [4.496, 9.479, 19.568], [0.877, 1.886, 24.996], [7.883, 0.421, 21.181], [9.48, 2.521, 19.272], [4.377, 1.888, 25.0], [7.888, 4.211, 19.686], [2.63, 1.844, 23.04], [9.782, -0.023, 19.561], [6.163, 1.556, 20.912], [7.879, 4.698, 25.052], [1.788, 8.594, 17.406], [2.364, 2.271, 19.597], [9.494, 2.322, 16.226], [1.243, 7.024, 19.163], [9.63, 7.101, 23.039], [6.131, 7.099, 23.035], [6.126, 6.832, 20.945], [9.632, 5.848, 24.624], [4.381, 4.696, 25.041], [7.864, 5.746, 21.028], [9.632, 1.851, 23.038], [0.72, 2.931, 21.387], [2.632, 5.843, 24.615], [2.631, 7.096, 23.031], [9.632, 0.594, 24.62], [6.133, -0.873, 23.228], [6.132, 0.592, 24.623], [2.525, 1.043, 21.178], [7.739, 8.289, 21.373], [7.882, -0.555, 25.046], [0.881, 8.51, 23.517], [2.631, 0.593, 24.624], [9.821, 6.714, 20.86], [4.476, 2.96, 21.314], [7.88, 7.14, 24.991], [2.666, 6.757, 20.814], [4.38, 7.138, 24.989], [7.883, 1.886, 24.993], [4.38, 3.255, 23.521], [6.132, 4.374, 23.23], [7.881, 3.262, 23.523], [3.943, 6.063, 16.96], [6.212, 0.111, 19.313], [1.06, 5.538, 21.242], [0.883, 7.138, 24.99], [4.382, 8.509, 23.517], [4.474, 0.375, 21.102], [7.932, 9.473, 19.725], [0.883, 4.697, 25.047], [0.77, 0.344, 21.558], [6.126, 1.848, 23.042], [6.357, 3.37, 15.6], [9.784, 1.272, 17.795], [7.451, 4.69, 15.979], [7.93, 2.989, 21.369], [2.193, 6.756, 17.457], [1.121, 3.283, 14.609], [3.739, 7.52, 18.94], [0.82, 5.526, 16.818], [5.183, 8.71, 16.885], [8.337, 0.168, 17.553], [2.516, -0.653, 19.916], [2.789, 1.865, 17.742], [3.309, 9.603, 15.61], [6.234, 1.132, 16.631], [9.756, 5.088, 19.538], [3.869, 0.351, 17.888], [0.806, 9.659, 11.77], [8.141, 4.267, 17.605], [2.231, 7.23, 15.398], [2.788, 1.599, 15.781], [5.402, 7.082, 17.62], [9.161, 4.758, 15.076], [0.96, 0.445, 17.747], [0.09, 3.942, 16.032], [2.69, 5.017, 19.272], [4.077, 3.139, 17.799]]}, "run_times": ["melt and quench of 2 cells with the learned potential PET-MAD, 64 runs (169 atoms): 2,205 to 4,944 s each on 4 vCPUs (AMD EPYC, Intel Xeon).", "r²SCAN relaxation, 128 runs (169 atoms): 111 to 1,099 s each on 16 vCPUs (AMD EPYC, Intel Xeon).", "HSE06 single point, 4 runs (169 atoms): 455 to 618 s each on 16 vCPUs (AMD EPYC)."]}